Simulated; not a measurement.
{"fragment": "CH", "formula": "CH", "face": "IrAl(110)", "about": "Part of a network of reactions for the thermal atomic layer deposition of IrAl on itself. The slab was cut from the crystal at rev-vdW-DF2's lattice (a = 3.006 Å), and is 6.5 Å thick, with its lowest 50% of atoms held and Al and Ir outermost. In rev-vdW-DF2 it had the lowest surface energy, by only 1 to 3%, of 8 endings of 5 low-index faces that aren't polar, each in its smallest cell, at chemical potentials midway between those of the film's equilibria with its two neighbouring solids. In rev-vdW-DF2's tests of this slab with Cl, CO and an adatom, a finer k-mesh than the energies' moved an energy of adsorption by up to 0.04 eV (2.2%), a wider cell (where the site was the same) by 0.02 eV (1.0%), and more held layers by 0.08 eV (4.1%), where the percentages are of those energies' mean size.", "method": "Plane-wave PAW DFT. rev-vdW-DF2 made the structures and vibrations, from starts that learned potentials proposed, and r²SCAN+rVV10, optB88-vdW and RPBE are single points on those structures. optB88-vdW is close kin to rev-vdW-DF2, so their agreement shows little, and RPBE has no dispersion, so it binds large fragments too weakly. A star marks what is adsorbed. Each fragment is alone in its cell on a clean face, where a film that grows is crowded and rough. Energies are electronic, with no zero-point energy unless they say so. The slab is Al32Ir32, with its lowest 32 atoms held, in a cell of 1.02 nm² by 22.5 Å, with a dipole correction. Its k-mesh is 2×2 shifted for structures and 3×3 for energies, which are extrapolated from a Gaussian smearing of 0.2 eV. Each energy had a search for lower electronic states. rev-vdW-DF2's also tested for a magnet, and the other methods have spin only where it found one. Free molecules and solids were relaxed in rev-vdW-DF2 too, in cells and meshes of their own, and each method has one cutoff for them and the slab. Atoms count as bonded within 1.22 times the sum of their covalent radii plus 0.1 Å, and hollows of different stacking aren't told apart. Wavenumbers are with the slab held still, so by the reduced mass the stretch of a bond to one of its atoms is too low, by up to about half where that atom is much the lighter.", "search": "The learned potential PET-MAD relaxed 32 starts, which were made by docking it at random sites. It then tried 16 changes to the lowest. Another learned potential relaxed 48 more starts. DFT relaxed 3 of the proposed structures.", "known_errors": ["Against 9 binding energies of H, O and small molecules on Ru, Rh and Ir, derived from measurements, the mean absolute error was 0.33 eV (29% of the mean size) in rev-vdW-DF2, 0.49 (43%) in r²SCAN+rVV10, 0.33 (29%) in optB88-vdW and 0.29 (25%) in RPBE. In rev-vdW-DF2, all of them were too strong. RPBE's error is mostly that of NH₃ and two alkanes, which it binds too weakly or not at all. In rev-vdW-DF2, 7 differences between them of over 0.2 eV (0.61 on average) were 25% off, and 100% had the right sign. So rev-vdW-DF2 missed our pass mark (0.2 eV and 25%, with differences under 50% off and 85% right in sign). Trends between faces are barely tested. No measured case had a halogen, a precursor or a large ligand, or was on Mo or a compound.", "A random 75 early fragments were searched again, about three times as hard and from another seed. In rev-vdW-DF2 that found a state over 0.1 eV lower (3% of a mean formation energy) in 6 of them, by at most 0.8 eV. The larger ones among them had had about 50 to 65 starts on PET-MAD, where later ones have 112."], "formation_energy_eV": {"reaction": "CH4(g) → CH* + 1.5 H2(g)", "rev-vdW-DF2": 1.46, "r²SCAN+rVV10": 1.51, "optB88-vdW": 1.54, "RPBE": 1.75, "range": "0.29 eV, 19% of their mean size (0.08 eV without RPBE)", "signs": "agree"}, "in_rev-vdW-DF2": {"bonded": "C to 2 Ir", "bonds_to_the_slab_Å": {"C1–Ir(s)": [1.97, 1.97]}, "own_bonds_Å": {"C1–H2": 1.1}, "bader_charge_e": -0.46, "bader_charges_e": {"C1": -0.55, "H2": 0.09}, "work_function_eV": {"clean": 5.22, "with_it": 4.95}, "d_band_centre_of_the_bonded_atoms_when_clean_eV": -1.69, "largest_move_of_a_slab_atom_Å": 0.17, "wavenumbers_cm-1": "86 478 662 663 803 3003", "poses_and_their_eV_above_it_on_the_structures_mesh": [["C to 2 Ir", 0.0], ["C to 2 Al and 2 Ir", 0.03]], "structure_Å": "C1 0.00 0.00 1.26; H2 0.00 0.00 2.35; Ir(s) 0.81 1.17 -0.10; Ir(s) -0.83 -1.15 -0.10"}, "run_times": ["a search for a fragment's poses with the learned potential PET-MAD (66 atoms): 84 s on 16 vCPUs (AMD EPYC).", "relaxations with a learned potential, and not DFT (66 atoms): 9 s on one shared H100.", "rev-vdW-DF2 relaxation of a slab, 4 runs (64 to 66 atoms): 18 to 57 s each on 16 vCPUs (AMD EPYC).", "rev-vdW-DF2 single point on a slab, with a search for lower electronic states, 4 runs (64 to 66 atoms): 18 to 2,706 s each on 16 vCPUs (AMD EPYC, Intel Xeon).", "r²SCAN+rVV10 single point on a slab, with a search for lower electronic states, 2 runs (64 to 66 atoms): 67 to 161 s each on 16 vCPUs (AMD EPYC).", "optB88-vdW single point on a slab, with a search for lower electronic states, 2 runs (64 to 66 atoms): 24 to 96 s each on 16 vCPUs (AMD EPYC, Intel Xeon).", "RPBE single point on a slab, with a search for lower electronic states, 2 runs (64 to 66 atoms): 18 to 74 s each on 16 vCPUs (AMD EPYC, Intel Xeon).", "rev-vdW-DF2 force constants of an adsorbate by finite differences in the DFT code (66 atoms): 116 s on 16 vCPUs (AMD EPYC)."]}